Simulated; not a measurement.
{"formula": "YbAs", "space_group": "Fm-3m", "property": "relaxed structure and ground state", "method": {"name": "r²SCAN", "program": "VASP 6.6.1", "in_general": "The crystal is relaxed with density functional theory in VASP, a plane-wave PAW code, using r²SCAN, a meta-GGA functional, with spin. DFT starts from a learned potential's guess (PET-MAD or PET-OMat) where that lies near the starting structure, and from the starting structure too where the guess goes far. A few collinear magnetic orders are tried wherever a moment survives, and the relaxation keeps the starting symmetry unless such an order lowers it. All this is at 0 K, for perfectly ordered crystals, without zero-point energy, spin–orbit coupling, a Hubbard U or long-range dispersion forces. VASP gives the energies, forces and stresses, and our own optimiser moves the atoms and the cell, with the stress corrected for the finite cutoff.", "caveats": ["r²SCAN binds trivalent Yb too weakly, by about 0.6 eV for each Yb atom beyond its usual error, and divalent YbCl₂ by 0.4, in our tests against measurement. It also puts Yb's filled 4f levels too high, which narrows the gap of a compound of divalent Yb or closes it."]}, "notes": ["r²SCAN binds trivalent Yb too weakly, by about 0.6 eV for each Yb atom beyond its usual error, and divalent YbCl₂ by 0.4, in our tests against measurement. It also puts Yb's filled 4f levels too high, which narrows the gap of a compound of divalent Yb or closes it."], "structure": {"cell": {"a": 5.776}, "sites": [["Yb", "4a", 0, 0, 0], ["As", "4b", 0.5, 0.5, 0.5]], "relaxed_in": "r²SCAN", "starting_structure": "a measured one from the Crystallography Open Database", "before_relaxation": {"space_group": "Fm-3m", "cell": {"a": 5.698}, "sites": [["Yb", "4a", 0, 0, 0], ["As", "4b", 0.5, 0.5, 0.5]]}}, "values": {"volume_Å3_per_atom": 24.09, "density_g_per_cm3": 8.55, "formation_energy_eV_per_atom": -1.408, "cohesive_energy_eV_per_atom": 3.87, "band_gap_eV": 0.0, "magnetic_order": "antiferromagnetic", "net_spin_moment_μB_per_formula_unit": 0.0, "largest_atomic_spin_moment_μB": 0.44}, "measured": ["Measured at an unlisted temperature: a = 5.698 Å (Wyckoff, Crystal Structures, volume 1, 1963; COD 9008770). The relaxed volume is 4.2% larger."], "notes_on_the_results": {"notes": ["Relaxed YbAs: space group Fm-3m, 2 atoms in the primitive cell, 24.09 Å³ per atom, 8.55 g/cm³", "Neighbours: Yb has 6 As at 2.89 Å [YbAs₆ octahedron]. As has 6 Yb at 2.89 Å.", "Formation energy: −1.408 eV per atom, from fcc Yb (space group Fm-3m) and black As (space group Cmce, not its usual form).", "Magnetism: antiferromagnetic, with no net moment. Spins are opposed in half of the Yb–Yb pairs at 4.08 Å and in all at 5.78 Å. The spins form alternating (111) layers, 3.3 Å apart. The moments within atomic spheres, whose radii are about 0.4 of each atom's shortest bond and so grow with it, are Yb ±0.44 μB. DFT often gives a metal weak moments that the real one lacks, so these may not be real.", "This is the lowest state found from four collinear starts. On the structure relaxed from parallel spins, rougher runs with fewer k-points give the states these energies in meV per Yb, by the share of Yb–Yb pairs that are opposed: this order (half at 4.08 Å), −13.2; parallel, 0; 2/3 at 4.08 Å (0.3 μB on Yb), +0.2; no moments, +4.3. With each relaxed and with the full k-points, this state lies 14.9 meV per Yb below parallel spins.", "This order strains the crystal by up to 0.9%, which is averaged out in the structure above.", "Band gap (r²SCAN): none, so it is a metal. The density of states at the Fermi level, averaged over about 0.1 eV, is 2.06 per eV per atom."]}, "run_times": {"this_calculation": ["VASP, r²SCAN single point, 6 runs (light settings): from 34 s (2 atoms, 1,024 k-points) to 26 min (4 atoms, 512 k-points, spin-polarised) on 4 vCPUs, summing to 50 min.", "The learned potential PET-OMat, finite-difference Hessian to precondition DFT's relaxation, 5 runs: from 9 s to 14 s (both of those: 2 atoms) on 4 vCPUs (Intel Xeon), summing to 55 s.", "VASP, r²SCAN relaxation, 2 runs (2 atoms, 1,024 k-points, spin-polarised): 10 min (4 steps) and 20 min (5 steps) on 4 vCPUs (AMD EPYC).", "VASP, r²SCAN relaxation, 4 runs (spin-polarised): from 2.6 min (2 atoms, 13×13×13 k-mesh, 3 steps) to 29 min (4 atoms, 1,372 k-points, 4 steps) on 16 vCPUs, summing to 42 min.", "VASP, r²SCAN single point with band energies (4 atoms, 1,372 k-points, bands at 150 k-points, spin-polarised): 7.2 min on 16 vCPUs (AMD EPYC).", "Together these used 19 vCPU-hours."]}}